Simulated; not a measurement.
{"formula": "Sr2SmSbO6", "space_group": "P2_1/c", "property": "refractive index and optical absorption", "method": {"name": "r²SCAN by independent particles, moved to HSE06's gap, without excitons, local fields, phonons or spin–orbit coupling", "program": "our DFT code"}, "notes": ["If p, d or f levels of Sb form a band edge, spin–orbit coupling mixes them, which can brighten a weak or forbidden transition, though not one that parity forbids. The 4f electrons of Sm are held in the core, so every transition from or to them is missing, and the real crystal can absorb light below these onsets.", "The remaining notes are on the crystal's structure and ground state.", "Sm is calculated as trivalent, with its 4f electrons held in the core, so their moment and levels are left out. Its PAW file is pslibrary's, regenerated with an added f projector that was set by agreement with VASP.", "Sm's empty 4f level may really lie below the conduction band, and narrow the gap.", "The gap in r²SCAN is usually too narrow, unless a real 4f level lies inside it.", "The ground state's values with spin–orbit coupling are our DFT code's without it, plus the changes that VASP finds in r²SCAN, since our DFT code can't add it with our PAW files that hold 4f electrons in the core."], "caution": "The crystal's structure or ground state is in some doubt; see the notes after the results.", "values": {"refractive_index_at_long_wavelengths": 1.88, "electronic_permittivity": 3.54, "refractive_index_at_589_nm": 1.91, "refractive_index_at_589_nm_by_polarisation": {"nearly perpendicular to the ab plane": 1.9, "along b": 1.91, "at 8° from a": 1.91}, "birefringence_at_long_wavelengths": 0.012, "birefringence_at_589_nm": 0.012, "abbe_number": 46, "onset_of_direct_absorption_at_1_per_μm_eV": 6.03, "onset_above_band_gap_eV": 0.4, "onset_of_direct_absorption_at_10_per_μm_eV": 6.39, "direct_absorption_at_589_nm_per_μm": 0, "efficiency_of_an_ideal_solar_cell_0.5_μm_thick_by_direct_absorption_percent": 0.0}, "structure": {"cell": {"a": 5.859, "b": 5.948, "c": 10.159, "beta": 124.89}, "sites": [["Sr", "4e", 0.2602, 0.0388, 0.7503], ["Sm", "2a", 0, 0, 0], ["Sb", "2d", 0.5, 0, 0.5], ["O", "4e", 0.1845, 0.0268, 0.2691], ["O", "4e", 0.2714, 0.6933, 0.0429], ["O", "4e", 0.3582, 0.2276, 0.0473]], "relaxed_in": "r²SCAN", "starting_structure": "a calculated one from the Materials Project"}, "ground_state": {"method": "r²SCAN", "program": "our DFT code", "energy_above_hull_meV_per_atom": 0, "magnetic_order_without_4f_moments": "none"}, "notes_on_the_results": {"notes": ["Every transition is moved up by 1.01 eV, which makes the least direct gap 5.75 eV, as in HSE06. The band gap in HSE06 is 5.63 eV, and without phonons nothing is absorbed between the two.", "The transition across r²SCAN's least direct gap, at Γ, is forbidden or nearly so: its Kane energy 2|p|²/m is under 0.01 eV. The first transition at that point whose mean Kane energy is 1 eV or more lies 0.31 eV higher.", "The polarisations' onsets lie close together: their spread, from where one reaches 1 per μm to where all do, is 0.03 eV.", "Up to 13 eV, the mean ε₂, smoothed, has a peak of 5.6 at 9.7 eV.", "The onsets share the error of HSE06's gap. In our tests on crystals other than halides to which it gave 4 to 6 eV, HSE06 missed 14 measured band gaps by 0.4 eV on average, nearly always too narrow, and 28 edges of absorption by as much, either way.", "The remaining notes are on the crystal's structure and ground state.", "Learned potentials relaxed some other structures of this formula and put them higher, and DFT didn't calculate them, so one may still be lower."], "on_the_method": {"known_error": "We have no test with 4f electrons held in the core, and in our tests on 54 other crystals with direct gaps over 1.2 eV, it missed the refractive index measured below the gap by 3% on average."}}, "run_times": {"this_property": ["Our DFT code, HSE06 single point with band energies (20 atoms, 24 k-points, bands at 5 k-points): 2.0 min on 16 vCPUs (AMD EPYC).", "Our DFT code, r²SCAN single point with independent-particle optics, 2 runs (20 atoms, 60 k-points): 21 s (1 k-point for the optics, 69 empty bands) and 8.6 min (92 empty bands) on 4 vCPUs (AMD EPYC).", "Together these used 69 vCPU-minutes."]}}